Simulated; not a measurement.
{"material": "amorphous Nb₀.₇Mg₀.₃O₂.₀₅ on monolayer MoS₂", "family": "amorphous insulators on monolayer channels", "design": {"channel": "MoS2", "host": "Nb", "guest": "Mg", "share": 0.3, "nitrogen": 0}, "what": "one periodic stack of amorphous Nb₀.₇Mg₀.₃O₂.₀₅ and monolayer MoS₂, with two interfaces", "formula": "Mg11Mo12Nb26H8O80S24", "method": "A stack is periodic, with one perfect trigonal prismatic sheet of 12 formula units between the two faces of a film of the insulator. The film was melted and quenched alone by the learned potential PET-MAD, with every mass set to 25 u, and four hydrogens on each face, which extra anions balance (two H₂O in an oxide). Restraints kept it within 21 Å, the anions apart, and each hydrogen on an anion near its face. That potential, with D3's dispersion, laid the sheet on the film and set the stack's height. Then r²SCAN+rVV10 relaxed its atoms for up to about eight steps at Γ, and r²SCAN at one other k-point lined up the sheet and the film's middle by the potentials at their atoms. The insulator's edges are medians over 6 cells of the glass alone, which PET-MAD quenched and r²SCAN relaxed. They are from PBE0 with 1/ε∞ of exact exchange, in one snapshot of PET-MAD's zero-point and 300 K vibrations. The sheet is cut from the 2H crystal, as r²SCAN+rVV10 relaxes that. Its edges are the free sheet's in HSE06, each moved as spin–orbit coupling moves r²SCAN's. The code is our DFT code, but for the crystal, the spin–orbit shifts and the glass's ε∞, which are VASP's.", "check_against_measurements": {"summary": "This method failed its check, against 20 barriers for holes by photoemission on MoS₂ and WS₂ of one or more layers. A change of insulator was 1.31 eV off (root mean square), where 0.5 was allowed and predicting no change gives 1.28. The values were 1.0 eV off, and the worst, one each of TiO₂ and ZnO, 2.5 eV. Three changes of channel on silica were 0.95 eV off, against 0.57. Six conduction edges by internal photoemission were from 0.4 eV too low to 1.4 eV too high. These figures are from before hydrogen was tethered to the anions in the melt. The channel's gap, which the barrier for electrons subtracts, is unchecked, as are the density, the permittivity and the bonds.", "properties": {}}, "caveats": ["The barriers rest on the dipoles of the film's faces, which the potential and the assumed amount of hydrogen set, and the standard errors leave that out. The potential feels no long-range field, and nothing keeps a film unpolarised. So a stack's barriers are for the film's middle, between faces whose own can differ by 2 eV. An insulator that is grown on a sheet may meet it quite differently, and its screening of the sheet's gap isn't included.", "A stack has a gap if r²SCAN gives it over 0.3 eV at its one k-point. The others are averaged in, and the mean is unsound if they are the majority.", "By our own rule, a cell is partly crystallised if its cations' strongest Bragg peak is over half a perfect crystal's. Glassy ones have 0.15 to 0.4 of it, and some lie between.", "The hybrid's gaps of these glasses can miss those of real films by about 2 eV either way. Silica's is 9.9 eV against a measured 8.9 (Afanas'ev and Stesmans, 2000).", "The quick quench leaves defects in some films, such as molecules of water, or silicon with under four anions."], "this_stack": {"electron_barrier_ev": 1.367, "hole_barrier_ev": 2.089, "r2scan_gap_at_one_k_point_ev": 2.125}, "mean_of_all_stacks": {"electron_barrier_ev": 1.201, "hole_barrier_ev": 2.256, "percent_with_a_gap": 100.0}, "partly_crystallised": false, "strongest_bragg_peak_of_the_cations": 0.252, "closest_pair_across_without_hydrogen": {"atoms": "S–O", "angstrom": 3.01}, "hydrogens_on_no_anion": 0, "oxygens_with_two_or_more_hydrogens": 3, "quench_ps": 15.0, "structure_from_learned_potential": {"lattice_angstrom": [[11.0, 0.0, 0.0], [-5.5, 9.526, 0.0], [0.0, 0.0, 25.299]], "sites_fractional": [["Mo", 0.1599, 0.6597, 0.0605], ["S", 0.8259, 0.3251, 0.9985], ["S", 0.8259, 0.3266, 0.1214], ["Mo", 0.3257, 0.9929, 0.0608], ["S", 0.9935, 0.6603, 0.9987], ["S", 0.9915, 0.6599, 0.1205], ["Mo", 0.1586, 0.1588, 0.0606], ["S", 0.827, 0.8274, 0.9987], ["S", 0.826, 0.8266, 0.1214], ["Mo", 0.325, 0.4919, 0.061], ["S", 0.993, 0.1598, 0.9989], ["S", 0.9924, 0.16, 0.1218], ["Mo", 0.4926, 0.8268, 0.0611], ["S", 0.1595, 0.4928, 0.9991], ["S", 0.1586, 0.4927, 0.1222], ["Mo", 0.491, 0.3243, 0.0601], ["S", 0.1599, 0.9934, 0.999], ["S", 0.1588, 0.993, 0.122], ["Mo", 0.6597, 0.6602, 0.0597], ["S", 0.3243, 0.3252, 0.9993], ["S", 0.3256, 0.3254, 0.1221], ["Mo", 0.8264, 0.9932, 0.0603], ["S", 0.4901, 0.659, 0.9998], ["S", 0.4944, 0.6597, 0.1218], ["Mo", 0.6595, 0.1594, 0.0603], ["S", 0.3264, 0.8274, 0.9994], ["S", 0.3256, 0.8265, 0.1225], ["Mo", 0.8256, 0.4917, 0.0594], ["S", 0.4922, 0.1585, 0.999], ["S", 0.4929, 0.1597, 0.1218], ["Mo", 0.9929, 0.8276, 0.0601], ["S", 0.6576, 0.4917, 0.9984], ["S", 0.6583, 0.4919, 0.1202], ["Mo", 0.9924, 0.3261, 0.0603], ["S", 0.659, 0.9926, 0.999], ["S", 0.6603, 0.994, 0.1221], ["Nb", 0.5664, 0.6247, 0.6133], ["O", 0.3929, 0.9656, 0.4117], ["O", 0.2078, 0.1428, 0.5881], ["Nb", 0.3342, 0.8232, 0.4625], ["Nb", 0.9564, 0.9569, 0.4678], ["O", 0.0712, 0.4514, 0.6225], ["Mg", 0.442, 0.797, 0.5788], ["O", 0.6634, 0.7182, 0.4018], ["Nb", 0.1602, 0.5723, 0.8354], ["Nb", 0.8751, 0.2987, 0.6357], ["O", 0.5951, 0.0038, 0.5692], ["Nb", 0.0004, 0.6532, 0.7567], ["O", 0.4445, 0.1777, 0.3321], ["O", 0.0196, 0.8079, 0.7076], ["O", 0.7799, 0.9829, 0.4584], ["O", 0.0761, 0.8287, 0.5976], ["Nb", 0.3492, 0.1813, 0.7351], ["O", 0.9763, 0.8896, 0.4037], ["Nb", 0.4251, 0.515, 0.7488], ["O", 0.0652, 0.1698, 0.4586], ["O", 0.8957, 0.7288, 0.3261], ["O", 0.1268, 0.5608, 0.7599], ["O", 0.3171, 0.2348, 0.4908], ["O", 0.8318, 0.504, 0.7583], ["Nb", 0.2804, 0.0856, 0.5373], ["O", 0.5741, 0.733, 0.5546], ["O", 0.8661, 0.135, 0.6384], ["Nb", 0.4801, 0.7182, 0.8533], ["O", 0.3637, 0.0342, 0.6142], ["Nb", 0.9812, 0.9481, 0.742], ["O", 0.419, 0.4884, 0.4684], ["O", 0.3928, 0.3526, 0.7819], ["Nb", 0.7908, 0.8109, 0.3494], ["O", 0.4703, 0.7757, 0.4558], ["O", 0.3712, 0.5959, 0.6255], ["O", 0.8906, 0.3387, 0.7086], ["Nb", 0.0576, 0.4886, 0.3993], ["O", 0.7805, 0.729, 0.6108], ["O", 0.4842, 0.9342, 0.2791], ["O", 0.4343, 0.4949, 0.89], ["O", 0.0431, 0.5784, 0.3413], ["O", 0.654, 0.8555, 0.6517], ["O", 0.7879, 0.2345, 0.8168], ["O", 0.076, 0.6847, 0.8289], ["O", 0.6332, 0.0807, 0.3651], ["Mg", 0.066, 0.774, 0.3715], ["Mg", 0.8836, 0.5611, 0.2931], ["Nb", 0.4871, 0.76, 0.2809], ["O", 0.3083, 0.6954, 0.8837], ["O", 0.6316, 0.7669, 0.8962], ["O", 0.594, 0.6554, 0.8017], ["Nb", 0.5512, 0.1344, 0.5949], ["Mg", 0.8894, 0.6874, 0.5524], ["O", 0.1007, 0.6622, 0.6846], ["O", 0.7275, 0.4161, 0.3314], ["O", 0.2742, 0.6783, 0.5324], ["O", 0.8388, 0.0031, 0.3549], ["Mg", 0.6088, 0.8721, 0.7269], ["Nb", 0.2198, 0.353, 0.4744], ["O", 0.5594, 0.8815, 0.8152], ["O", 0.7893, 0.6424, 0.8846], ["Mg", 0.4375, 0.5823, 0.3976], ["O", 0.3421, 0.9392, 0.5183], ["Nb", 0.2535, 0.6103, 0.6831], ["O", 0.7544, 0.2055, 0.4641], ["O", 0.7625, 0.5903, 0.2363], ["O", 0.8999, 0.4949, 0.436], ["O", 0.3552, 0.2694, 0.6765], ["O", 0.0621, 0.4166, 0.482], ["O", 0.5134, 0.2231, 0.5414], ["O", 0.9211, 0.7845, 0.7928], ["O", 0.2037, 0.3828, 0.5485], ["O", 0.6156, 0.3497, 0.4433], ["O", 0.0091, 0.5544, 0.2356], ["O", 0.867, 0.9696, 0.8603], ["Nb", 0.1886, 0.8577, 0.653], ["O", 0.722, 0.4988, 0.5255], ["Nb", 0.1159, 0.5149, 0.5472], ["O", 0.2286, 0.8891, 0.3265], ["O", 0.2575, 0.4425, 0.7074], ["O", 0.6713, 0.7675, 0.2876], ["Mg", 0.759, 0.0415, 0.8142], ["Nb", 0.7882, 0.1173, 0.3999], ["O", 0.8082, 0.2858, 0.5604], ["Nb", 0.7894, 0.3941, 0.4918], ["Mg", 0.7718, 0.0951, 0.523], ["O", 0.8769, 0.0079, 0.555], ["O", 0.9812, 0.9941, 0.6696], ["Nb", 0.721, 0.2503, 0.7513], ["Mg", 0.2898, 0.3392, 0.6127], ["O", 0.9721, 0.5575, 0.5383], ["Nb", 0.5712, 0.3499, 0.3698], ["O", 0.0261, 0.4039, 0.8648], ["O", 0.2856, 0.9945, 0.7117], ["O", 0.4905, 0.4502, 0.585], ["O", 0.9328, 0.2983, 0.3785], ["Mg", 0.6413, 0.7681, 0.4789], ["O", 0.6634, 0.0704, 0.7351], ["Mg", 0.5177, 0.3991, 0.5053], ["O", 0.1139, 0.9628, 0.5002], ["O", 0.3141, 0.7864, 0.6372], ["O", 0.4101, 0.711, 0.7248], ["Nb", 0.8316, 0.9272, 0.6203], ["O", 0.4029, 0.69, 0.3432], ["O", 0.811, 0.9398, 0.7597], ["O", 0.6714, 0.2475, 0.6504], ["O", 0.1465, 0.0974, 0.766], ["O", 0.4919, 0.4554, 0.3596], ["O", 0.8313, 0.7841, 0.4985], ["O", 0.1606, 0.6999, 0.4298], ["O", 0.3266, 0.5561, 0.8101], ["Nb", 0.4136, 0.9958, 0.3367], ["O", 0.5532, 0.5753, 0.6928], ["Nb", 0.7712, 0.7551, 0.8432], ["O", 0.5376, 0.2318, 0.754], ["O", 0.3781, 0.6502, 0.2308], ["O", 0.218, 0.4586, 0.4075], ["H", 0.7254, 0.6484, 0.2499], ["H", 0.0132, 0.5895, 0.2001], ["H", 0.6895, 0.5191, 0.2147], ["H", 0.1034, 0.5771, 0.245], ["H", 0.9306, 0.3394, 0.8494], ["H", 0.4073, 0.4246, 0.8625], ["H", 0.5169, 0.5027, 0.9068], ["H", 0.8806, 0.9904, 0.8977]]}, "structure_after_r2scan": {"lattice_angstrom": [[11.0, 0.0, 0.0], [-5.5, 9.526, 0.0], [0.0, 0.0, 25.299]], "sites_fractional": [["Mo", 0.1264, 0.6309, 0.0575], ["S", 0.7921, 0.297, 0.9954], ["S", 0.7925, 0.298, 0.1191], ["Mo", 0.2922, 0.9639, 0.058], ["S", 0.9599, 0.6314, 0.9957], ["S", 0.9587, 0.6303, 0.1185], ["Mo", 0.1254, 0.1305, 0.0579], ["S", 0.794, 0.7983, 0.9962], ["S", 0.792, 0.7976, 0.1194], ["Mo", 0.2922, 0.4638, 0.0579], ["S", 0.959, 0.1305, 0.9959], ["S", 0.9586, 0.1313, 0.1193], ["Mo", 0.4587, 0.7972, 0.0581], ["S", 0.1264, 0.4645, 0.9957], ["S", 0.1257, 0.4638, 0.1194], ["Mo", 0.4581, 0.2967, 0.0577], ["S", 0.1259, 0.9642, 0.996], ["S", 0.1256, 0.9641, 0.1198], ["Mo", 0.6256, 0.6312, 0.0573], ["S", 0.2912, 0.2965, 0.9962], ["S", 0.2921, 0.297, 0.1197], ["Mo", 0.7921, 0.9641, 0.0577], ["S", 0.4575, 0.6306, 0.9965], ["S", 0.4597, 0.6304, 0.1194], ["Mo", 0.6257, 0.1309, 0.0576], ["S", 0.2927, 0.7982, 0.9962], ["S", 0.2922, 0.7971, 0.1199], ["Mo", 0.7922, 0.4636, 0.057], ["S", 0.4585, 0.1302, 0.996], ["S", 0.4592, 0.1308, 0.1195], ["Mo", 0.9595, 0.798, 0.0578], ["S", 0.6244, 0.4636, 0.9956], ["S", 0.6254, 0.4639, 0.1187], ["Mo", 0.959, 0.2979, 0.0573], ["S", 0.6252, 0.9637, 0.9959], ["S", 0.6257, 0.9642, 0.1197], ["Nb", 0.5842, 0.6392, 0.6134], ["O", 0.4023, 0.9799, 0.4114], ["O", 0.2288, 0.1664, 0.597], ["Nb", 0.3458, 0.8436, 0.4644], ["Nb", 0.9671, 0.9729, 0.4692], ["O", 0.0803, 0.4637, 0.6243], ["Mg", 0.4576, 0.8086, 0.5817], ["O", 0.6754, 0.7334, 0.4025], ["Nb", 0.1621, 0.5605, 0.8308], ["Nb", 0.8866, 0.3103, 0.6394], ["O", 0.6041, 0.0147, 0.5705], ["Nb", 0.0075, 0.657, 0.7539], ["O", 0.4572, 0.1929, 0.3325], ["O", 0.0391, 0.8245, 0.7096], ["O", 0.7933, 0.9996, 0.4606], ["O", 0.0939, 0.8484, 0.598], ["Nb", 0.3615, 0.1944, 0.7425], ["O", 0.9911, 0.9065, 0.4052], ["Nb", 0.4232, 0.5016, 0.7413], ["O", 0.0793, 0.1884, 0.4578], ["O", 0.9091, 0.7463, 0.3265], ["O", 0.1345, 0.5625, 0.755], ["O", 0.3254, 0.2527, 0.4966], ["O", 0.8408, 0.5104, 0.7493], ["Nb", 0.2906, 0.1046, 0.5433], ["O", 0.5894, 0.7454, 0.5547], ["O", 0.8765, 0.1458, 0.6359], ["Nb", 0.4806, 0.6979, 0.8509], ["O", 0.3802, 0.0484, 0.6152], ["Nb", 0.9898, 0.9543, 0.7456], ["O", 0.4288, 0.5032, 0.4687], ["O", 0.3972, 0.3568, 0.789], ["Nb", 0.8037, 0.8269, 0.3505], ["O", 0.4842, 0.7991, 0.4602], ["O", 0.3848, 0.6135, 0.6241], ["O", 0.8969, 0.3241, 0.7131], ["Nb", 0.07, 0.5071, 0.4012], ["O", 0.7976, 0.7426, 0.611], ["O", 0.5034, 0.9548, 0.2792], ["O", 0.4251, 0.4748, 0.885], ["O", 0.0537, 0.5956, 0.3431], ["O", 0.6655, 0.8625, 0.6517], ["O", 0.7843, 0.2086, 0.8139], ["O", 0.0762, 0.6721, 0.8271], ["O", 0.6468, 0.103, 0.3674], ["Mg", 0.0805, 0.7927, 0.3715], ["Mg", 0.8963, 0.578, 0.2937], ["Nb", 0.5028, 0.7795, 0.2823], ["O", 0.3083, 0.6777, 0.8801], ["O", 0.6301, 0.7385, 0.8948], ["O", 0.596, 0.6433, 0.7983], ["Nb", 0.5696, 0.1524, 0.5964], ["Mg", 0.9033, 0.7026, 0.5517], ["O", 0.1113, 0.6755, 0.682], ["O", 0.7424, 0.4334, 0.3335], ["O", 0.2844, 0.7016, 0.5355], ["O", 0.8488, 0.0181, 0.3572], ["Mg", 0.6174, 0.8631, 0.7292], ["Nb", 0.2302, 0.3698, 0.4757], ["O", 0.5661, 0.8682, 0.8167], ["O", 0.7816, 0.6033, 0.8779], ["Mg", 0.4484, 0.5946, 0.397], ["O", 0.3516, 0.9641, 0.5176], ["Nb", 0.2625, 0.622, 0.6819], ["O", 0.7683, 0.2204, 0.467], ["O", 0.7752, 0.6042, 0.2356], ["O", 0.9094, 0.5054, 0.4395], ["O", 0.387, 0.3123, 0.6888], ["O", 0.0816, 0.4388, 0.4832], ["O", 0.5264, 0.2407, 0.5443], ["O", 0.9244, 0.7816, 0.7918], ["O", 0.2138, 0.3993, 0.5507], ["O", 0.6236, 0.3611, 0.4453], ["O", 0.0303, 0.5822, 0.2373], ["O", 0.87, 0.9429, 0.8635], ["Nb", 0.2041, 0.8759, 0.6539], ["O", 0.7309, 0.5155, 0.5269], ["Nb", 0.1311, 0.5326, 0.5492], ["O", 0.2423, 0.904, 0.3256], ["O", 0.2586, 0.4425, 0.6987], ["O", 0.6841, 0.7813, 0.289], ["Mg", 0.7659, 0.0232, 0.8238], ["Nb", 0.8012, 0.1352, 0.4016], ["O", 0.8037, 0.2927, 0.5652], ["Nb", 0.7943, 0.4057, 0.4944], ["Mg", 0.7808, 0.1063, 0.5255], ["O", 0.8907, 0.0189, 0.5558], ["O", 0.9892, 0.004, 0.6732], ["Nb", 0.7151, 0.2279, 0.7495], ["Mg", 0.2998, 0.3636, 0.6188], ["O", 0.9794, 0.5644, 0.5413], ["Nb", 0.584, 0.3626, 0.3709], ["O", 0.0284, 0.3864, 0.857], ["O", 0.2965, 0.0173, 0.7105], ["O", 0.4991, 0.4623, 0.5872], ["O", 0.9455, 0.3155, 0.3809], ["Mg", 0.6535, 0.7839, 0.479], ["O", 0.6416, 0.052, 0.7282], ["Mg", 0.526, 0.4134, 0.5072], ["O", 0.1211, 0.9863, 0.5066], ["O", 0.3326, 0.8044, 0.6412], ["O", 0.4177, 0.7042, 0.7254], ["Nb", 0.8456, 0.9402, 0.6215], ["O", 0.4216, 0.716, 0.346], ["O", 0.8185, 0.9461, 0.7614], ["O", 0.6827, 0.2591, 0.6559], ["O", 0.1544, 0.1011, 0.7713], ["O", 0.5055, 0.4688, 0.3612], ["O", 0.8432, 0.797, 0.498], ["O", 0.1716, 0.7161, 0.4317], ["O", 0.3276, 0.5462, 0.8043], ["Nb", 0.427, 0.0106, 0.3367], ["O", 0.5699, 0.5905, 0.6923], ["Nb", 0.7673, 0.7272, 0.8423], ["O", 0.5414, 0.2285, 0.7623], ["O", 0.3907, 0.6674, 0.2334], ["O", 0.2292, 0.4754, 0.4074], ["H", 0.7391, 0.6629, 0.2499], ["H", 0.0323, 0.6109, 0.201], ["H", 0.7007, 0.5328, 0.2145], ["H", 0.1235, 0.6004, 0.2464], ["H", 0.9321, 0.3239, 0.8419], ["H", 0.4046, 0.4118, 0.8546], ["H", 0.5055, 0.4798, 0.9028], ["H", 0.8896, 0.9601, 0.9009]]}, "definitions": "The barrier for holes is the channel's valence edge less the insulator's, and that for electrons is the insulator's conduction edge less the channel's. By our own rule, the glass's valence edge passes over one filled level for every 20 anions, which in oxides usually puts it 0.2 to 0.7 eV under the highest, and with nitrogen can put it further. Its conduction edge passes over up to as many empty levels that are spread over fewer than ten atoms.", "run_times": ["r²SCAN and HSE06 on the channel in our DFT code, 2 runs (3 to 12 atoms): 8 to 30 s each on 16 vCPUs (AMD EPYC, Intel Xeon).", "melt, quench and vibrations of the glass with PET-MAD, 6 runs (104 atoms): 2,151 to 2,569 s each on 4 vCPUs (AMD EPYC).", "r²SCAN relaxation of the glass in our DFT code, 6 runs (104 atoms): 253 to 961 s each on 16 vCPUs (AMD EPYC, Intel Xeon).", "levels of the glass in our DFT code, once with HSE06 and twice with dielectric-dependent PBE0, 6 runs (104 atoms): 271 to 392 s each on 16 vCPUs (AMD EPYC).", "melt and quench of the film with PET-MAD, 16 runs (125 atoms): 2,096 to 6,480 s each on 4 vCPUs (AMD EPYC).", "relaxation of the sheet on the film with PET-MAD and D3, 16 runs (161 atoms): 483 to 1,402 s each on 4 vCPUs (AMD EPYC).", "r²SCAN+rVV10 relaxation of the stack in our DFT code, 16 runs (161 atoms): 61 to 208 s each on 16 vCPUs (AMD EPYC, Intel Xeon)."]}